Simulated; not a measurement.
{"conductor": "NiAl (CsCl type)", "boundary": "Σ19 (331)[1-10] symmetric tilt boundary", "disorientation_deg": 26.5, "series": ["The resistance of grain boundaries in NiAl (CsCl type): symmetric tilt about [1-10]", "The resistance of the Σ19 (331)[1-10] symmetric tilt boundary in cubic conductors"], "method": "Landauer transmission at zero bias between two semi-infinite perfect crystals, from plane-wave PAW DFT in our DFT code, in r²SCAN, PBEsol and LAK (the meta-GGA of Lebeda, Aschebrock and Kümmel), all on one structure. The junction's potential comes from a slab of 294 atoms, with about 15 Å or more of each crystal, k-points that span 38 Å or more, a Gaussian smearing of 0.1 eV and no search for lower electronic states. The program then solved that slab again with Fermi–Dirac occupations at 300 K, on k-points that it chose for an error of 1% in the resistance (200 inequivalent ones in r²SCAN, where the table of runs counts the first run's). Each crystal's potential comes from a bulk run of its own. The plane waves fade out smoothly around 480 eV in r²SCAN, 360 eV in PBEsol and 570 eV in LAK. The conductance per area, G, is averaged over the electrons' energies at 300 K, with the atoms at rest, and is summed over 212 inequivalent k-points in r²SCAN, which the program refined. With G₁ and G₂ the perfect crystals' ballistic conductances, the specific resistance is 1/G − (1/G₁ + 1/G₂)/2, a formula that takes the arriving electrons' directions to be randomised. 1 fΩ m² is 10⁻¹⁵ Ω m².", "structure_found_by": "The clean boundary is flat, ordered and at 0 K. 1,629 trials on interatomic potentials, ranked by the learned potential PET-MAD, proposed its forms, at the crystal's own composition. r²SCAN relaxed the best in a periodic bicrystal, whose boundaries are about 12 Å apart, and this is the lowest that ended soundly, or the simplest that ties with it. It was then set between two perfect crystals at r²SCAN's lattice, which were held at the offset of that bicrystal's grains, and r²SCAN relaxed the 18 Å between them again, in a slab with about 7 Å or more of each.", "tests": "On 15 ordered grain boundaries in 11 conductors, 25 Å of each crystal in the slab changed the resistance by at most 0.5%. Relaxing a region about 10 Å thicker around each of those boundaries changed its resistance by at most 2%. As a second code, SIESTA with TBtrans repeated 200 of our smaller ordered boundaries in PBEsol, on the same structures and by the same formula. Of those, 95 had a guest, and 183 were drawn at random. It gave no result on 2 more. Our DFT code's whole resistance differed from SIESTA's by a median 1.3%, and by at most 20%.", "lab_check": "We found no usable measurement of the resistance of a boundary or fault in such a compound. On elemental metals' clean boundaries this method missed its lab check, as in earlier studies, since real polycrystals resisted up to several times as much.", "doubts": ["Some of these results are doubtful; see the notes after them."], "results": {"r²SCAN": {"specific_resistance_fOhm_m2": 0.89, "conductance_per_fOhm_m2": 0.5423, "perfect_crystal's_ballistic_conductance_per_fOhm_m2": 1.05, "percent_of_channels_reflected": 48.3, "program's_estimate_of_the_k_sum's_error_in_the_conductance_percent": 0.8}, "PBEsol": {"specific_resistance_fOhm_m2": 0.859, "conductance_per_fOhm_m2": 0.5526, "perfect_crystal's_ballistic_conductance_per_fOhm_m2": 1.05, "percent_of_channels_reflected": 47.5, "program's_estimate_of_the_k_sum's_error_in_the_conductance_percent": 0.8}, "LAK": {"specific_resistance_fOhm_m2": 0.938, "conductance_per_fOhm_m2": 0.5283, "perfect_crystal's_ballistic_conductance_per_fOhm_m2": 1.05, "percent_of_channels_reflected": 49.5, "program's_estimate_of_the_k_sum's_error_in_the_conductance_percent": 0.8}}, "range_across_methods_as_percent_of_their_mean": 8.8, "resistivity_that_one_such_boundary_across_a_line_every_10_nm_would_add_uOhm_cm": {"r²SCAN": 8.9, "PBEsol": 8.59, "LAK": 9.38}, "copper_calculated_likewise": {"boundary": "Σ5 (210)[001] symmetric tilt boundary", "specific_resistance_fOhm_m2": {"r²SCAN": 0.142, "PBEsol": 0.14, "LAK": 0.146}, "this_boundary's_over_that": {"r²SCAN": 6.3, "PBEsol": 6.1, "LAK": 6.4}}, "the_boundary": {"about": "In r²SCAN, for the clean boundary in the periodic bicrystal. A bond joins unlike atoms within 3.1 Å. An atom is disturbed if its neighbours lie, as a root mean square, over a tenth of the shortest bond from their places in either grain.", "lattice_constants_A": [2.864, 2.864, 2.864], "energy_J_m2": 1.379, "excess_volume_A3_per_A2": 0.32, "repeat's_area_A2": 71.5, "the_boundary's_plane_is": "no mirror or glide plane", "disturbed_atoms_per_nm2": 57.3, "net_bonds_missing_per_nm2": 19.6, "shortest_distances_A": {"bicrystal": {"Al–Al": 2.57, "Al–Ni": 2.32, "Ni–Ni": 2.32}, "bulk": {"Al–Al": 2.86, "Al–Ni": 2.48, "Ni–Ni": 2.86}}}, "its_electrons": {"method": "r²SCAN", "percent_reflected_at_0.15_eV_below_the_Fermi_level_at_it_and_0.15_eV_above": [48, 48, 49]}, "structure": {"repeat_in_the_plane_A": [[8.0999, 0.0, 0.0], [-2.025, 8.8267, 0.0]], "lower_crystal": {"fills_the_heights_below_A": 3.305, "vectors_A": [[4.05, 0.0, 0.0], [-2.025, 8.8267, 0.0], [0.0, -2.7874, 0.657]], "atoms_A": [["Ni", 4.925, 2.32, 3.798], ["Al", 4.925, 1.391, 6.097]]}, "atoms_between_A": [["Al", 6.949, 3.718, 3.48], ["Al", 2.903, 3.718, 3.468], ["Ni", 4.931, 2.325, 3.803], ["Ni", 0.873, 2.32, 3.796], ["Al", 6.95, 0.927, 4.133], ["Al", 2.899, 0.928, 4.109], ["Ni", 2.901, 8.368, 4.446], ["Ni", -1.159, 8.366, 4.45], ["Al", 4.925, 6.969, 4.798], ["Al", 0.874, 6.976, 4.765], ["Ni", 2.888, 5.573, 5.111], ["Ni", -1.137, 5.578, 5.132], ["Al", 4.929, 4.185, 5.456], ["Al", 0.874, 4.159, 5.441], ["Ni", 2.9, 2.766, 5.742], ["Ni", 6.955, 2.777, 5.789], ["Al", 4.929, 1.407, 6.111], ["Al", 0.871, 1.389, 6.115], ["Ni", 2.9, 0.021, 6.382], ["Ni", 6.945, 0.026, 6.461], ["Al", -1.157, 7.455, 6.745], ["Al", 2.911, 7.449, 6.734], ["Ni", 0.877, 6.036, 7.031], ["Ni", 4.948, 6.047, 7.133], ["Al", 2.904, 4.615, 7.359], ["Al", 6.951, 4.629, 7.409], ["Ni", 0.863, 3.214, 7.777], ["Ni", 4.935, 3.261, 7.788], ["Al", 2.902, 1.869, 8.065], ["Al", 6.954, 1.87, 8.142], ["Ni", 4.956, 0.499, 8.421], ["Ni", 0.854, 0.47, 8.466], ["Al", 0.871, 7.888, 8.615], ["Al", 4.925, 7.877, 8.755], ["Ni", 2.856, 6.435, 8.948], ["Ni", -1.12, 6.493, 9.003], ["Al", 0.86, 5.089, 9.329], ["Al", 4.925, 5.176, 9.449], ["Ni", 2.89, 3.802, 9.62], ["Ni", 6.933, 3.755, 9.727], ["Al", 4.858, 2.335, 10.198], ["Al", 0.979, 2.293, 10.241], ["Ni", 2.925, 0.803, 10.228], ["Ni", 6.899, 0.876, 10.422], ["Al", 2.905, 8.218, 10.534], ["Al", -1.25, 8.296, 10.751], ["Ni", 0.759, 6.968, 10.811], ["Al", 2.97, 5.594, 11.448], ["Al", -1.168, 5.688, 11.475], ["Ni", 0.867, 4.419, 11.636], ["Ni", 5.035, 4.377, 11.723], ["Ni", 2.993, 2.86, 11.793], ["Al", 7.028, 2.793, 11.89], ["Ni", 4.89, 7.235, 12.062], ["Al", 2.558, 0.66, 12.562], ["Ni", 2.024, 7.588, 12.649], ["Ni", 0.057, 0.757, 12.673], ["Al", 5.769, 0.42, 12.742], ["Ni", -0.714, 7.393, 13.193], ["Al", 1.191, 2.839, 13.377], ["Al", 4.869, 2.793, 13.428], ["Ni", -0.917, 4.328, 13.655], ["Ni", 3.104, 4.417, 13.682], ["Al", 1.06, 5.688, 13.869], ["Al", 5.243, 5.646, 13.889], ["Ni", 3.329, 6.992, 14.475], ["Al", 5.39, 8.262, 14.591], ["Al", 1.155, 8.249, 14.78], ["Ni", 1.231, 0.902, 14.926], ["Ni", 5.169, 0.893, 15.011], ["Al", 7.224, 2.27, 15.105], ["Al", 3.141, 2.361, 15.333], ["Ni", 5.25, 3.728, 15.603], ["Ni", 1.112, 3.783, 15.588], ["Al", -0.874, 5.182, 15.906], ["Al", 3.195, 5.097, 15.981], ["Ni", 5.18, 6.5, 16.321], ["Ni", 1.206, 6.449, 16.368], ["Al", -0.857, 7.887, 16.595], ["Al", 3.196, 7.907, 16.673], ["Ni", 7.25, 0.477, 16.859], ["Ni", 3.165, 0.479, 16.931], ["Al", 5.215, 1.868, 17.257], ["Al", 1.146, 1.877, 17.223], ["Ni", 7.232, 3.249, 17.521], ["Ni", 3.19, 3.257, 17.63], ["Al", 5.215, 4.632, 17.924], ["Al", 1.147, 4.619, 17.939], ["Ni", -0.889, 6.052, 18.207], ["Ni", 3.184, 6.031, 18.274], ["Al", 5.212, 7.456, 18.583], ["Al", 1.152, 7.443, 18.599], ["Ni", 5.213, 0.017, 18.919], ["Ni", 1.164, 0.024, 18.887], ["Al", 3.182, 1.395, 19.242], ["Al", 7.235, 1.402, 19.206], ["Ni", 5.214, 2.782, 19.571], ["Ni", 1.151, 2.777, 19.564], ["Al", 3.181, 4.173, 19.907], ["Al", -0.87, 4.187, 19.868], ["Ni", 5.199, 5.579, 20.206], ["Ni", 1.163, 5.575, 20.218], ["Al", 3.182, 6.979, 20.556], ["Al", -0.87, 6.973, 20.535], ["Ni", 5.209, 8.371, 20.875], ["Ni", 1.157, 8.365, 20.893], ["Al", 5.207, 0.933, 21.21], ["Al", 1.152, 0.928, 21.204], ["Ni", 7.226, 2.332, 21.518], ["Ni", 3.175, 2.322, 21.545]], "upper_crystal": {"fills_the_heights_above_A": 21.697, "vectors_A": [[-4.05, 0.0, 0.0], [2.025, -8.8267, 0.0], [0.0, 2.7874, 0.657]], "atoms_A": [["Ni", 1.15, 6.506, 16.277], ["Al", 1.15, 7.435, 18.576]]}}, "notes_on_the_results": {"doubts": ["Few or none of the search's random starts led straight to this form, so a lower one may well exist."]}, "run_times": ["r²SCAN relaxation between two leads, in our DFT code (194 atoms): 17 s on one H200.", "r²SCAN transmission in our DFT code (294 atoms): 2,506 s on one H200.", "PBEsol transmission in our DFT code (294 atoms): 1,205 s on one H200.", "LAK transmission in our DFT code (294 atoms): 3,543 s on one H200."]}